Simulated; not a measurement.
{"formula": "Ba2YbCu4O8", "space_group": "Cmmm", "property": "electric field gradients and quadrupole couplings", "method": {"name": "r²SCAN", "program": "dft", "known_error": "In our tests on 74 crystals, none a known magnet or with a U, 83 quadrupole couplings lay typically 10% from the measured ones, but small ones can be far off, and in four salts with nearly degenerate d orbitals Fe's Mössbauer splittings were mostly 1.6 to 3 times too large."}, "notes": ["The gradients are for atoms at rest. Vzz is the tensor's principal value of largest size. A coupling is the size of eQVzz/h, for the isotope's tabulated quadrupole moment Q (Stone, IAEA, INDC(NDS)-0833, 2021). A site's number counts its element's sites in the structure's order.", "Spin–orbit coupling is left out, which can move the gradients at and beside Yb. In our tests it moved some heavy elements' by next to nothing, and Bi's in Bi₂Se₃ by over half.", "The gradients are those of the magnetic state, whose order, uneven filling of the orbitals or slight distortion can give a site a gradient or an asymmetry that the structure's symmetry forbids. Where it makes a site's atoms differ, the largest is given. An NQR line leaves out the hyperfine field of that order, which would split it.", "The remaining notes are on the crystal's structure and ground state.", "r²SCAN binds trivalent Yb too weakly, by about 0.6 eV for each Yb atom beyond its usual error, and divalent YbCl₂ by 0.4, in our tests against measurement. It also puts Yb's filled 4f levels too high, which narrows the gap of a compound of divalent Yb or closes it.", "r²SCAN can give a metal moments that are too large, or that the real one lacks, and can choose the wrong order."], "caution": "Some of these results are doubtful; see the notes after them.", "values": {"sites": {"Ba": {"Vzz_1e21_V_per_m2": 10.7, "asymmetry": 0.58, "isotope": "137Ba", "quadrupole_coupling_size_MHz": 61.0, "highest_NQR_line_MHz": 32.2}, "Yb": {"Vzz_1e21_V_per_m2": null}, "Cu1": {"Vzz_1e21_V_per_m2": 6.27, "asymmetry": 0.72, "Vzz_axis": "along a (towards a neighbouring O)", "isotope": "63Cu", "quadrupole_coupling_size_MHz": 33.3, "highest_NQR_line_MHz": 18.1}, "Cu2": {"Vzz_1e21_V_per_m2": -6.27, "asymmetry": 0.05, "Vzz_axis": "along b", "isotope": "63Cu", "quadrupole_coupling_size_MHz": 33.4, "highest_NQR_line_MHz": 16.7}, "O1": {"Vzz_1e21_V_per_m2": 10.4, "asymmetry": 0.17, "isotope": "17O", "quadrupole_coupling_size_MHz": 6.47, "highest_NQR_line_MHz": 1.93}, "O2": {"Vzz_1e21_V_per_m2": 10.5, "asymmetry": 0.16, "isotope": "17O", "quadrupole_coupling_size_MHz": 6.48, "highest_NQR_line_MHz": 1.94}, "O3": {"Vzz_1e21_V_per_m2": 11.4, "asymmetry": 0.9, "isotope": "17O", "quadrupole_coupling_size_MHz": 7.03, "highest_NQR_line_MHz": 1.89}, "O4": {"Vzz_1e21_V_per_m2": 12.2, "asymmetry": 0.2, "isotope": "17O", "quadrupole_coupling_size_MHz": 7.57, "highest_NQR_line_MHz": 2.25}}}, "structure": {"cell": {"a": 3.843, "b": 27.066, "c": 3.841}, "sites": [["Ba", "4i", 0, 0.1344, 0], ["Yb", "2a", 0, 0, 0], ["Cu", "4j", 0, 0.2873, 0.5], ["Cu", "4j", 0, 0.4404, 0.5], ["O", "4i", 0, 0.4482, 0], ["O", "4j", 0, 0.0515, 0.5], ["O", "4j", 0, 0.2182, 0.5], ["O", "4j", 0, 0.3545, 0.5]], "relaxed_in": "r²SCAN", "starting_structure": "a calculated one from the Materials Project"}, "ground_state": {"method": "r²SCAN", "program": "dft", "energy_above_hull_meV_per_atom": 0, "magnetic_order": "antiferromagnetic"}, "notes_on_the_results": {"notes": ["In 10²¹ V/m², Vzz comes out as −2.52 (asymmetry 0.25) at Yb. That isn't given as a value, since the f shell may be partly filled, and this calculation can't be relied on for which of its orbitals are filled.", "By Löwdin's projections, Cu1's d orbitals hold 9.28 electrons, and dxy + dx²−y² − (dxz + dyz)/2 − dz² is +0.23, with z along the axis of Vzz; Cu2's d orbitals hold 9.31 electrons, and dxy + dx²−y² − (dxz + dyz)/2 − dz² is −0.46, with z along the axis of Vzz. These counts move charge from anions to cations, so they compare only between sites with like neighbours, and to about 0.03 electron. A positive imbalance makes Vzz more positive, but uneven p orbitals, which aren't counted, often outweigh it.", "At Ba, O1, O2, O3 and O4, a coarser mesh of k-points may change the gradient by up to a quarter, or by 0.04 × 10²¹ V/m² where it is small.", "Where the asymmetry is near 1, Vzz's sign and axis say little.", "The remaining notes are on the crystal's structure and ground state.", "With an open 4f shell on Yb, the crystal may really have a gap: in our tests r²SCAN left none in NaYbS₂, to which HSE06 gave 2.2 eV."]}, "run_times": {"this_property": ["r²SCAN single point with electric field gradients, 2 runs (30 atoms, spin-polarised): 5.6 min (147 k-points) and 11 min (288 k-points) on 16 vCPUs.", "r²SCAN single point (30 atoms, 242 k-points, spin-polarised): 7.1 min on 16 vCPUs (AMD EPYC).", "Together these used 6.2 vCPU-hours."]}}